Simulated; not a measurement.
{"formula": "Cu2Al2TeS3", "space_group": "C2", "property": "point defect", "of": {"defect": "F on Te's site"}, "method": {"name": "HSE06 supercell at one k-point, with the atoms held where r²SCAN left them after a search in PBEsol, and corrected for its size", "program": "VASP 6.6.1, with our DFT code for the band gap and the permittivities, and pydefect 0.10.1 for the correction"}, "notes": ["Charges from +1 to −3 were calculated, in a supercell of 48 atoms whose images lie 10.2 Å apart. There, at one mean-value k-point, away from Γ, VASP relaxed 19 defect structures with PBEsol, and then, with r²SCAN, the best at each charge that the defect held. A relaxation stops, often at its first step in the second functional, once it is predicted to gain under 4 meV more in the first or 8 meV in the second, and that gain is counted. One that runs out of steps may have up to 50 meV left. The size correction (after Kumagai and Oba) uses a static permittivity of 8.5 to 9.1 by axis.", "VASP then ran HSE06 on four of the defect's structures and on the perfect cell, with the atoms held. Those are the states that were stable in r²SCAN or might become so, and the hybrid hasn't tested any other charge. The valence-band top is the perfect cell's highest level, moved by r²SCAN's step from its k-point to the true top, and the gap of 2.4 eV is HSE06's by our DFT code. These values leave out spin–orbit coupling, which hardly changes the ground state's gap.", "Only the nearest neighbours are listed, so longer bonds may be left out.", "The remaining notes are on the crystal's structure and ground state.", "r²SCAN puts Cu's and Ag's filled d levels too high, so such a compound's gap is typically 0.6 to 1.1 eV too narrow, and can close."], "caution": "Some of these results are doubtful; see the notes after them.", "structure": {"cell": {"a": 12.073, "b": 5.477, "c": 5.485, "beta": 116.09}, "sites": [["Cu", "4c", 0.1373, 0, 0.8612], ["Al", "4c", 0.1321, 0.5441, 0.4006], ["Te", "2a", 0, 0.2658, 0], ["S", "2b", 0, 0.7727, 0.5], ["S", "4c", 0.25, 0.2785, 0.7402]], "relaxed_in": "r²SCAN", "starting_structure": "a calculated one from the Open Quantum Materials Database"}, "values": {"host_band_gap_eV": 2.38, "stable_charges": [1, -1], "transition_levels": [{"charges": "+1/-1", "above_valence_band_eV": 1.72, "below_conduction_band_eV": 0.66}]}, "ground_state": {"method": "r²SCAN", "program": "our DFT code", "energy_above_hull_meV_per_atom": 46, "magnetic_order": "none"}, "notes_on_the_results": {"notes": ["As the Fermi level rises through the gap, the defect's charge goes from +1 to −1. (+1/−1) lies 1.72 eV above the valence-band top and 0.66 eV below the conduction-band bottom. It takes more than one electron at once (negative U), and there the charge 0 lies 0.35 eV higher.", "Counting from the valence-band top, the study from r²SCAN's energies, in the same gap, has (+1/−1) at 1.77 eV.", "At a charge of +1, it has 2 Al at 1.87 Å, where Te had 2 Cu at 2.56 Å and 2 Al at 2.57 Å (of which 2 Cu are now 3.64 Å away), and lies 1.0 Å off the site. At a charge of −1, it has 1 Al at 1.69 Å, where Te had 2 Cu at 2.56 Å and 2 Al at 2.57 Å (of which 2 Cu are now 2.98 Å away and 1 Al is now 2.81 Å away), and lies 1.0 Å off the site, and one Cu atom has moved 1.4 Å off its site.", "At a charge of −3 at least one starting structure didn't settle, or rearranged the whole cell, and is left out."], "on_the_method": {"known_error": "Twenty donors' levels were 0.13 eV from measured ones on average, but the eight deeper than 0.1 eV were 0.3 off and the worst 1.2."}}, "run_times": {"this_property": ["Our DFT code, r²SCAN single point (8 atoms, 60 k-points): 9 s on 4 vCPUs (AMD EPYC).", "Our DFT code, HSE06 single point with band energies (8 atoms, 60 k-points, bands at 4 k-points): 75 s on 16 vCPUs (AMD EPYC).", "Our DFT code, r²SCAN single point with band energies (8 atoms, 128 k-points, bands at 4 k-points): 7 s on 4 vCPUs (AMD EPYC).", "Our DFT code, r²SCAN DFPT Γ-point phonons, permittivity and Born charges with their ground state (8 atoms, 96 k-points, further k-points of its own for the field's response): 49 s on 16 vCPUs (AMD EPYC).", "pydefect, finite-size charge corrections, 25 runs: 2 to 3 s each on 4 vCPUs (AMD EPYC), summing to 52 s.", "Its runs, timed or not, include those on the perfect crystal, and the semilocal search for the defect's structures."]}}